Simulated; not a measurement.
{"formula": "Ag2Sc2NpS6", "space_group": "C2/m", "property": "band gap", "method": {"name": "HSE06, without phonons or spin–orbit coupling", "program": "dft", "known_error": "We have no test on such magnets, and in our tests on four magnetic dioxides of actinides HSE06 missed the measured gap by 0.3 eV on average."}, "notes": ["Whether the gap is direct is judged in the zone of the magnetic cell, which is twice as large as the crystal's primitive cell and folds its bands.", "Spin–orbit coupling, which is left out, splits a partly filled f shell, and may change this gap markedly.", "The remaining notes are on the crystal's structure and ground state.", "A partly filled 5f shell has several states in r²SCAN, and a calculation can end in one that is up to 0.1 eV per atom above the lowest, with another gap and another ranking of the magnetic orders.", "The ground state's moments on neptunium are the spins alone, without the orbital moments that spin–orbit coupling brings. The real moments on neptunium, and their order, may be quite different, or they may vanish.", "r²SCAN puts the filled 5f levels of neptunium too high and the empty ones too low, so the real gap may be much wider than r²SCAN's.", "r²SCAN can choose the wrong magnetic order, or give one to a crystal that really has none."], "values": {"band_gap_eV": 2.18, "gap_type": "indirect", "least_direct_gap_eV": 2.27, "band_gap_with_spin_orbit_eV": null}, "structure": {"cell": {"a": 6.622, "b": 11.575, "c": 6.473, "beta": 100.54}, "sites": [["Ag", "4g", 0, 0.1288, 0], ["Sc", "4h", 0, 0.3346, 0.5], ["Np", "2c", 0, 0, 0.5], ["S", "4i", 0.3026, 0, 0.2756], ["S", "8j", 0.2102, 0.174, 0.722]], "relaxed_in": "r²SCAN", "starting_structure": "a calculated one from the Alexandria database"}, "ground_state": {"method": "r²SCAN", "program": "dft", "energy_above_hull_meV_per_atom": 21, "band_gap_eV": 1.24, "band_gap_with_spin_orbit_eV": 1.17, "magnetic_order": "antiferromagnetic"}, "notes_on_the_results": {"notes": ["HSE06 with spin–orbit coupling isn't set up here for magnets. The change that the coupling makes in r²SCAN would leave a gap of 2.11 eV, but what it does to this partly filled shell there needn't hold in HSE06."]}, "run_times": {"this_property": ["HSE06 single point with band energies, 2 runs (22 atoms, 18 k-points, bands at 7 k-points, spin-polarised): 14 to 15 min each on 16 vCPUs (Intel Xeon).", "PBEsol+U single point, 2 runs (22 atoms, 9 k-points, spin-polarised): 13 to 43 s each on 4 vCPUs.", "PBEsol+U search for the lowest filling of the orbitals (22 atoms, 9 k-points, spin-polarised, light settings): 98 s on 4 vCPUs (AMD EPYC).", "Together these used 8.1 vCPU-hours."]}}